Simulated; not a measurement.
{"formula": "AcRh3Sn2", "space_group": "P6/mmm", "property": "plasma frequency and Fermi velocity", "method": {"name": "r²SCAN", "program": "The DFT code and BoltzTraP2 26.3.1", "known_error": "In our tests on 28 metals, its plasma frequencies missed the measured ones by 13% in the median and were mostly too high, most of all in the magnets Fe and FeSn, at 1.7 and 2.6 times the measured."}, "notes": ["BoltzTraP2 interpolated the bands from 144 irreducible k-points. The sums over the Fermi surface are at 300 K, without spin–orbit coupling. The plasma frequency is Drude's, unscreened. All electrons are taken to have one mean free path λ, which isn't calculated. Correlations that make electrons heavier are left out."], "values": {"plasma_frequency_eV": 4.23, "rms_fermi_velocity_1e5_m_per_s": 6.46, "resistivity_times_mean_free_path_1e-16_ohm_m2": 20.3, "lowest_plasma_frequency_eV": 2.45, "highest_plasma_frequency_eV": 6.45, "resistivity_times_mean_free_path_along_best_axis_1e-16_ohm_m2": 9.86, "resistivity_times_mean_free_path_along_worst_axis_1e-16_ohm_m2": 43.1}, "structure": {"cell": {"a": 5.945, "c": 4.049}, "sites": [["Ac", "1a", 0, 0, 0], ["Rh", "3g", 0.5, 0, 0.5], ["Sn", "2c", "1/3", "2/3", 0]], "relaxed_in": "r²SCAN", "starting_structure": "a calculated one from the Alexandria database"}, "ground_state": {"method": "r²SCAN", "program": "dft", "energy_above_hull_meV_per_atom": 0, "magnetic_order": "none"}, "notes_on_the_results": {"notes": ["The plasma frequency is 2.45 eV in the ab plane and 6.45 along c, with a root mean square of 4.23. On their own k-mesh, these sums have 0.34 states per eV and atom at the Fermi level.", "The resistivity times λ is 43.1 × 10⁻¹⁶ Ω m² in the ab plane and 9.86 along c, with a harmonic mean of 20.3."]}, "run_times": {"this_property": ["r²SCAN single point with band energies, 2 runs (6 atoms, 490 k-points): 35 s (bands at 70 k-points) and 35 s (bands at 144 k-points) on 4 vCPUs (Intel Xeon).", "r²SCAN single point with band energies (6 atoms, 490 k-points, bands at 320 k-points): 6 s on 16 vCPUs (AMD EPYC).", "BoltzTraP2, band interpolation and Boltzmann transport, 2 runs (6 atoms, 6 bands): 7 s (144 irreducible k-points) and 8 s (70 irreducible k-points) on 4 vCPUs (Intel Xeon).", "Together these used 7.3 vCPU-minutes."]}}